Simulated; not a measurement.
{"material": "amorphous Hf₅₉Zr₃₄Si₇ oxide", "family": "amorphous high-κ oxides", "design": {"base": "Hf", "second": "Zr", "second_percent": 34, "third": "Si", "third_percent": 7, "fourth": null, "fourth_percent": 0, "nitrogen": 0}, "nominal_atomic_percent": {"Hf": 19.67, "O": 66.67, "Si": 2.33, "Zr": 11.33}, "method": "The learned potential PET-MAD-S 1.6 cooled 6 melts of about 100 atoms (starting temperature 4200 to 4500 K) at 92 to 99 K/ps, with its pressure corrected to DFT's, to 45% of their starting temperature, and then to 300 K in a few ps. r²SCAN+rVV10 then relaxed each glass's atoms and volume at 0 K. Springs kept the hot anions from pairing. So fast a quench leaves more disorder than a real glass has, and the composition may really crystallise or unmix. VASP then calculated the cells in r²SCAN+rVV10 at one k-point, without spin. A cell counts as relaxed if no force is over 0.15 eV/Å. A learned potential proposes how the ions follow a strain or a field, and directions in which it slides are pinned. That can leave one cell's modulus a fifth too high. The moduli are Voigt's averages, an upper bound. Neighbours are counted within 1.32 times the cation's usual distance to its three nearest anions, and their means are over the cations. The mean bond length averages each kind of bond's median. The formation energy is from the elements' crystals and molecules, whose runs had their own cutoff and k-meshes, with no correction. The electrons' responses are plain r²SCAN's. The spectrum is of independent electrons on a finer mesh, with the empty bands raised by HSE06's shift. Tauc's line is fitted where α is 30,000 to 200,000 per cm, and no gap is given where it ends well below the cells' lowest transitions. The index is at 633 nm, from ε∞ in a finite field, with that spectrum's dispersion.", "check_against_measurements": {"summary": "Against measurements on dense films and bulk glasses of oxides and oxynitrides, this method's mean error, and its root-mean-square error in a change, were: density 1% low and 5% (45 cases); Young's modulus 18% low and 21% (29 cases); index 1% high and 3% (34 cases); dielectric constant κ 3% low and 37% (76 cases); Tauc gap 13% low and 23% (31 cases, and 1 with no value). Over amorphous materials of all sorts, they were 1% high and 2% for 50 bond lengths, and 1% high and 13% for 53 coordination numbers. No formation energy or thermal conductivity was compared.", "properties": {"density": {"bar": "met", "least_change_taken_as_resolved": "12%"}, "Young's modulus": {"bar": "missed, with an error in a change of 21% (23% among films), against a bar of 11% and 64% for predicting no change", "least_change_taken_as_resolved": "26%"}, "refractive index": {"bar": "missed, with an error in a change of 4.1% among films, against a bar of 3.5% and 19% for predicting no change", "least_change_taken_as_resolved": "7%"}, "dielectric constant κ": {"bar": "missed, with an error in a change of 37% (45% among films), against a bar of 15% and 90% for predicting no change", "least_change_taken_as_resolved": "57%"}, "Tauc gap": {"bar": "missed, with an error in a change of 23%, against a bar of 9% and 39% for predicting no change", "least_change_taken_as_resolved": "26%"}, "mean bond length": {"bar": "missed, with an error in a change of 2.7% among films, against a bar of 2% and 22% for predicting no change", "least_change_taken_as_resolved": "4%"}, "mean coordination number": {"bar": "missed, with an error in a change of 13% (15% among films), against a bar of 10% and 69% for predicting no change", "least_change_taken_as_resolved": "17%"}}}, "known_limit": "In the comparison with measurements, five of nine films with much La or Zr had a calculated κ of 1.6 to 1.8 times the measured one, though two of LaLuO₃ had a third too little. So a rise in κ that comes from adding either may not be real.", "density_g_per_cm3": {"mean": 7.728, "standard_error": 0.038, "cells": 6}, "youngs_modulus_gpa": {"mean": 150.874, "standard_error": 8.95, "cells": 6}, "refractive_index": {"mean": 2.103, "standard_error": 0.006, "cells": 4}, "static_dielectric_constant": {"mean": 18.941, "standard_error": 0.194, "cells": 4}, "tauc_gap_ev": {"mean": 5.249, "standard_error": 0.026, "cells": 4}, "mean_coordination": {"mean": 6.305, "standard_error": 0.045, "cells": 6}, "mean_bond_length_angstrom": {"mean": 2.096, "standard_error": 0.002, "cells": 6}, "formation_energy_ev_per_atom": {"mean": -3.645, "standard_error": 0.006, "cells": 6}, "reuss_lower_bound_on_youngs_modulus_gpa": 127.826, "neighbours": {"Hf": {"O": {"number": 6.492, "median_distance_angstrom": 2.111}}, "O": {"Hf": {"number": 1.915, "median_distance_angstrom": 2.111}, "Si": {"number": 0.142, "median_distance_angstrom": 1.638}, "Zr": {"number": 1.095, "median_distance_angstrom": 2.128}}, "Si": {"O": {"number": 4.071, "median_distance_angstrom": 1.638}}, "Zr": {"O": {"number": 6.441, "median_distance_angstrom": 2.128}}}, "spectrum": {"note": "Near and below the gap it includes the defect states that so fast a quench leaves.", "photon_energy_ev": [4.2, 4.7, 5.2, 5.7, 6.2, 6.7, 7.2, 7.7, 8.2], "epsilon_2": [0.0, 0.0, 0.032, 0.309, 1.134, 2.555, 3.9, 4.864, 5.38]}, "notes_on_the_results": {"remarks": ["HSE06's highest filled and lowest empty levels at Γ, which may be a defect's, lie 4.75, 5.05, 5.06, 5.22 eV apart in the cells. It puts the six levels on each side of the gap 1.14 eV further apart, on average, than r²SCAN does.", "Tauc's line is fitted to the cells' mean r²SCAN spectrum of independent electrons, raised by that much, where α is 30,000 to 200,000 cm⁻¹. α first reaches 10,000 cm⁻¹ at 5.40 eV and 100,000 cm⁻¹ at 6.10 eV.", "The cells' own indices are 2.103, 2.120, 2.090, 2.098, and those cells' mean density is 7.722 g/cm³."]}, "run_times": ["melt and quench on the learned potential PET-MAD-S 1.6 (with VASP's single points, to correct its pressure), 6 runs (99 to 102 atoms): 5,797 to 8,601 s each on 4 vCPUs (AMD EPYC).", "r²SCAN+rVV10 relaxation in VASP, 6 runs (99 to 102 atoms): 401 to 3,343 s each on 16 vCPUs (AMD EPYC, Intel Xeon).", "r²SCAN response to a field in VASP, 4 runs (99 to 102 atoms): 1,410 to 2,290 s each on 16 vCPUs (AMD EPYC, Intel Xeon).", "r²SCAN+rVV10 force constants in VASP, 4 runs (99 to 102 atoms): 709 to 990 s each on 16 vCPUs (AMD EPYC).", "r²SCAN+rVV10 elastic constants in VASP, 6 runs (99 to 102 atoms): 819 to 1,425 s each on 16 vCPUs (AMD EPYC, Intel Xeon).", "HSE06 levels in VASP, 4 runs (99 to 102 atoms): 185 to 441 s each on 16 vCPUs (AMD EPYC).", "r²SCAN optical spectrum in VASP, 4 runs (99 to 102 atoms): 811 to 1,499 s each on 16 vCPUs (AMD EPYC)."]}